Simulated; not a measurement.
{"formula": "CdGa2S4", "space_group": "I-4", "property": "orbital make-up of the electronic states", "method": {"name": "r²SCAN, with Löwdin's projections of the states", "program": "our DFT code", "known_error": "In our tests on 61 crystals, our DFT code and VASP agreed within 0.05 eV on a centre and 1 point on a share nine times in ten, but another choice of orbitals often changes a share by 10 to 60% of itself, and typically moves a centre by 0.1 eV, or by 0.3 for an early metal's d and 0.7 for a metal's p."}, "notes": ["Our DFT code projects the states on free atoms' orbitals, made orthogonal by Löwdin's method, and our own script averages over energy, so counts and shares are approximate.", "A shell's centre is the mean energy of the middle 80% of its filled states, over all its element's atoms, and its marks are the means around their 10% and 90% points. Its count includes its share of the bonds, so a formally empty shell has one too.", "In our tests against measurement (in arXiv:1505.05245 and arXiv:2007.11150), r²SCAN put the d states of Zn and Cd 1.6 to 3.2 eV too high.", "Energies are from the valence-band top, and states are counted down to −17 eV. A shell may have gaps between its marks, so its centre is a mean and needn't be a level. Weight in a distant band can pull a mark far out, and the centre too.", "The shares of the highest filled and the lowest empty state are means over any states that are degenerate with them. Those within 0.3 eV can differ, since a flatter band nearby can outweigh that state.", "The remaining notes are on the crystal's structure and ground state.", "The gap in r²SCAN is typically 20 to 30% too narrow, by our tests."], "caution": "Some of these results are doubtful; see the notes after them.", "structure": {"cell": {"a": 5.6, "c": 10.198}, "sites": [["Cd", "2a", 0, 0, 0], ["Ga", "2b", 0, 0, 0.5], ["Ga", "2c", 0, 0.5, 0.25], ["S", "8g", 0.2332, 0.2271, 0.6354]], "relaxed_in": "r²SCAN", "starting_structure": "a measured one from the Crystallography Open Database"}, "values": {"filled_shells": {"Cd 4d": {"electrons_per_atom": 10.0, "centre_eV": -7.43, "lower_mark_eV": -7.6, "upper_mark_eV": -7.0}, "Ga 4s": {"electrons_per_atom": 1.0, "centre_eV": -7.25, "lower_mark_eV": -12.9, "upper_mark_eV": -4.1}, "Ga 4p": {"electrons_per_atom": 1.7, "centre_eV": null, "lower_mark_eV": null, "upper_mark_eV": -1.5}, "S 3p": {"electrons_per_atom": 4.7, "centre_eV": -1.95, "lower_mark_eV": -5.1, "upper_mark_eV": -0.3}}, "shares_within_0.3_eV_of_the_valence_band_top_percent": {"S 3p": 94, "Ga 4p": 1, "Cd 4d": 1, "the rest": 3}, "shares_within_0.3_eV_of_the_conduction_band_bottom_percent": {"Ga 4s": 24, "S 3p": 19, "Ga 4p": 1, "the rest": 55}, "shares_of_the_highest_filled_state_percent": {"S 3p": 93, "Ga 4p": 2, "Cd 4d": 2, "the rest": 3}, "shares_of_the_lowest_empty_state_percent": {"Ga 4s": 25, "S 3p": 16, "the rest": 59}}, "ground_state": {"method": "r²SCAN", "program": "our DFT code", "energy_above_hull_meV_per_atom": 0, "magnetic_order": "none"}, "notes_on_the_results": {"notes": ["Part of Ga 4p lies far down, among the s bands, which pull its lower mark down to −12.3 eV, and can pull its centre too, which comes out at −5.70 eV, so neither is given as a value.", "The rest of the states lies in shells that aren't named, such as most elements' outer s, or in no orbital, as between the atoms. At the conduction-band bottom it is so large that the named shells are a poor description. Most metals' empty p shells aren't projected on, so their neighbours' counts and shares take in part of that weight.", "The remaining notes are on the crystal's structure and ground state.", "Learned potentials relaxed some other structures of this formula and put them higher, and DFT didn't calculate them, so one may still be lower."]}, "run_times": {"this_property": ["Our DFT code, r²SCAN single point with density of states (7 atoms, 5×5×5 k-mesh, 12×12×12 k-mesh for the density of states): 14 s on 16 vCPUs (AMD EPYC)."]}}